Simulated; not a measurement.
{"formula": "BaTiO3", "space_group": "R3m", "property": "a dopant's or impurity's charge states, levels and formation energy", "of": {"defect": "Pd on Ba's site"}, "series": ["Guests on Ba's site in BaTiO3 (R3m)", "Pd on Ba's site in different crystals"], "results": {"r²SCAN": {"method": {"name": "r²SCAN supercell at one k-point, searched from several starting structures in PBEsol, corrected for its size, and set against HSE06's band edges, with the energies of the states that are stable or nearly so from a larger supercell of 130 atoms", "program": "VASP 6.6.1 for the supercells and the alignment of the band edges, and our DFT code for the host's permittivities, gap in HSE06 and competing phases, with our own scripts for the search, the relaxations and the size correction", "known_error": "As it's run here, against 33 measured levels of 4d and 5d metals on a site (21 in Si or Ge), this method was 0.18 eV off on average, or 14% of the gap (35% at worst), and mostly too high, where guessing mid-gap is 26% off. Any that it didn't find in the gap (5) count as at its edge. That passed our mark. The tests of the method as it's run here weren't blind: the calculation, and our rules for which values count, were refined after results on those cases had been seen, though nothing was fitted to them. Formation energies were checked only for 8 interstitial 3d metals in Si, and were 0.43 eV (16%) from measured ones on average, and mostly too low.", "formation_energies": "They are VASP's, all raised by 0.06 eV, which is our DFT code's difference from it on single points at a charge of 0, each with its own elements. That is because VASP's PAW files here are lighter. At a charge of −2 the shifted energy still lies about 0.12 eV below our DFT code's."}, "values": {"host_band_gap_in_HSE06_eV": 3.96, "stable_charges": [2, 1, 0, -1, -2], "transition_levels": [{"charges": "+2/+1", "above_valence_band_eV": 1.22, "below_conduction_band_eV": 2.74}, {"charges": "+1/0", "above_valence_band_eV": 1.38, "below_conduction_band_eV": 2.58}, {"charges": "0/-1", "above_valence_band_eV": 2.7, "below_conduction_band_eV": 1.25}, {"charges": "-1/-2", "above_valence_band_eV": 3.18, "below_conduction_band_eV": 0.78}], "formation_energy_with_fermi_level_at_valence_band_top_eV": {"+2": -0.65, "+1": 0.56, "0": 1.94, "-1": 4.64, "-2": 7.82}, "formation_energy_with_fermi_level_in_mid_gap_eV": 1.94, "growth_for_these_energies": {"favours_the_defect": "most", "chemical_potentials_from_elements_at_0_K_eV": {"Pd": -0.08, "Ba": -5.79}, "in_equilibrium_with": ["solid PdO from the Materials Project", "solid Ba₄Ti₁₃O₃₀ from the Materials Project"]}, "unpaired_electrons": {"+2": 0, "+1": 1, "0": 0, "-1": 1, "-2": 0}, "capture_of_a_carrier": {"charge_before": 1, "captures": "electron", "zero_phonon_line_eV": 2.58, "relaxation_energy_eV": 0.89, "mean_phonon_energy_meV": 62, "huang_rhys_factor": 14.4, "classical_barrier_to_nonradiative_capture_eV": 0.81, "emission_peak_if_radiative_eV": 1.69, "emission_width_at_300_K_eV": 0.6}}, "bader_charges": {"method": "Bader's partition of r²SCAN's density in our DFT code, on VASP's structures and spins, in units of e. They are usually much smaller than formal charges.", "by_the_cell's_charge": {"+2": {"guest": 1.38, "atom_that_it_replaces": 1.58, "nearest_neighbours": [{"element": "O", "count": 5, "mean_charge": -1.11, "in_the_perfect_crystal": -1.29}]}, "+1": {"guest": 1.13, "atom_that_it_replaces": 1.58, "nearest_neighbours": [{"element": "O", "count": 4, "mean_charge": -1.15, "in_the_perfect_crystal": -1.29}]}, "0": {"guest": 0.84, "atom_that_it_replaces": 1.58, "nearest_neighbours": [{"element": "O", "count": 4, "mean_charge": -1.21, "in_the_perfect_crystal": -1.29}]}, "−1": {"guest": 0.65, "atom_that_it_replaces": 1.58, "nearest_neighbours": [{"element": "O", "count": 4, "mean_charge": -1.25, "in_the_perfect_crystal": -1.29}]}, "−2": {"guest": 0.29, "atom_that_it_replaces": 1.58, "nearest_neighbours": [{"element": "Ti", "count": 3, "mean_charge": 2.26, "in_the_perfect_crystal": 2.3}, {"element": "O", "count": 10, "mean_charge": -1.27, "in_the_perfect_crystal": -1.29}]}}}, "second_code": {"method": "Our DFT code repeated the stable states in r²SCAN as single points on VASP's structures and spins, with its own PAW files and its own energies of the elements. It then searched each for a lower electronic state, with the spin free and the atoms held. The structures, the band edges, any change in a larger supercell and any hydrogen-like estimate are taken from the first calculation, so those aren't checked.", "levels_above_valence_band": {"(+2/+1)": {"VASP_eV": 1.22, "dft_eV": 1.21, "difference_as_percent_of_the_gap": -0.1}, "(+1/0)": {"VASP_eV": 1.38, "dft_eV": 1.41, "difference_as_percent_of_the_gap": 0.7}, "(0/−1)": {"VASP_eV": 2.7, "dft_eV": 2.78, "difference_as_percent_of_the_gap": 1.9}, "(−1/−2)": {"VASP_eV": 3.18, "dft_eV": 3.23, "difference_as_percent_of_the_gap": 1.2}}, "formation_energy_from_the_elements_in_mid_gap": {"VASP_eV": 7.59, "dft_eV": 7.65, "difference_as_percent": 0.8}, "search_by_charge": {"+2": "It found no state more than 0.05 eV lower.", "+1": "It found no state more than 0.05 eV lower.", "0": "It found no state more than 0.05 eV lower.", "−1": "It found no state more than 0.05 eV lower.", "−2": "It found no state more than 0.05 eV lower."}}, "g0w0": {"method": "Our DFT code ran G₀W₀ from r²SCAN, without spin–orbit coupling, on the host's own cell, with a k-mesh of 4×4×4, and on the defect's closed shells, with the supercell's 60 sites and one k-point. A closed shell's quasiparticle gives the level with the atoms held, and our own code corrects that for the cell's size, taking its charge as a point. VASP's energy of the relaxation that follows is added where an electron leaves, and subtracted where one arrives. A level that takes several electrons at once is the mean of its steps. These levels weren't converged in the cell's size or checked against measurements, and a d or f level can depend strongly on the functional from which G₀W₀ starts.", "host's_gap_eV": 4.08, "levels": {"(+2/+1)": {"r²SCAN's_level_as_percent_of_HSE06's_gap": 31, "G₀W₀'s_level_above_its_valence_band_eV": 0.97, "as_percent_of_its_gap": 24, "steps": [{"from_charge": 2, "to_charge": 1, "G₀W₀'s_level_with_the_atoms_held_eV": 2.12, "r²SCAN's_relaxation_energy_eV": 1.1, "doubt": "Relaxed from its copy nearest the initial structure, the final state lies 0.06 eV lower in this supercell, so the relaxation energy is unsure by at least that difference.", "change_in_a_larger_supercell_eV": -0.05}]}, "(+1/0)": {"r²SCAN's_level_as_percent_of_HSE06's_gap": 35, "G₀W₀'s_level_above_its_valence_band_eV": 1.18, "as_percent_of_its_gap": 29, "steps": [{"from_charge": 0, "to_charge": 1, "G₀W₀'s_level_with_the_atoms_held_eV": 0.4, "r²SCAN's_relaxation_energy_eV": 0.75, "change_in_a_larger_supercell_eV": 0.03}]}, "(−1/−2)": {"r²SCAN's_level_as_percent_of_HSE06's_gap": 80, "doubt": "Our DFT code warned of this quasiparticle, or it mixes several of r²SCAN's orbitals.", "G₀W₀'s_level_above_its_valence_band_eV": 3.77, "as_percent_of_its_gap": 92, "steps": [{"from_charge": -2, "to_charge": -1, "G₀W₀'s_level_with_the_atoms_held_eV": 2.86, "r²SCAN's_relaxation_energy_eV": 0.87, "change_in_a_larger_supercell_eV": 0.04}]}}}}, "HSE06": {"method": {"name": "HSE06 supercell at one k-point, with the atoms relaxed from where r²SCAN left them after a search in PBEsol, and corrected for its size, with r²SCAN's changes of energy in a larger supercell of 130 atoms", "program": "Our DFT code, after the semilocal runs in VASP 6.6.1, with our own scripts for the search, the relaxations and the size correction", "known_error": "As it's run here, against 33 measured levels of 4d and 5d metals on a site (21 in Si or Ge), this method was 0.12 eV off on average, or 10% of the gap (32% at worst), and mostly too high, where guessing mid-gap is 26% off. Any that it didn't find in the gap (6) count as at its edge. That passed our mark. The tests of the method as it's run here weren't blind: the calculation, and our rules for which values count, were refined after results on those cases had been seen, though nothing was fitted to them."}, "values": {"host_band_gap_eV": 4.16, "stable_charges": [2, 1, 0, -1, -2], "transition_levels": [{"charges": "+2/+1", "above_valence_band_eV": 0.91, "below_conduction_band_eV": 3.25}, {"charges": "+1/0", "above_valence_band_eV": 1.23, "below_conduction_band_eV": 2.93}, {"charges": "0/-1", "above_valence_band_eV": 2.72, "below_conduction_band_eV": 1.44}, {"charges": "-1/-2", "above_valence_band_eV": 3.5, "below_conduction_band_eV": 0.65}]}}, "DD-RSH-CAM": {"method": {"name": "DD-RSH-CAM supercell at one k-point, with the atoms relaxed from where r²SCAN left them after a search in PBEsol, and corrected for its size, with r²SCAN's changes of energy in a larger supercell of 130 atoms", "program": "Our DFT code, after the semilocal runs in VASP 6.6.1, with our own scripts for the search, the relaxations and the size correction", "known_error": "As it's run here, against 31 measured levels of 4d and 5d metals on a site (21 in Si or Ge), this method was 0.17 eV off on average, or 13% of the gap (32% at worst), and mostly too high, where guessing mid-gap is 25% off. Any that it didn't find in the gap (6) count as at its edge. That passed our mark. It gave no value for 2 more. The tests of the method as it's run here weren't blind: the calculation, and our rules for which values count, were refined after results on those cases had been seen, though nothing was fitted to them."}, "values": {"host_band_gap_eV": 5.19, "stable_charges": [2, 1, 0, -1, -2], "transition_levels": [{"charges": "+2/+1", "above_valence_band_eV": 1.27, "below_conduction_band_eV": 3.92}, {"charges": "+1/0", "above_valence_band_eV": 1.68, "below_conduction_band_eV": 3.51}, {"charges": "0/-1", "above_valence_band_eV": 3.04, "below_conduction_band_eV": 2.15}, {"charges": "-1/-2", "above_valence_band_eV": 4.35, "below_conduction_band_eV": 0.85}]}}}, "agreement": "The functionals r²SCAN, HSE06 and DD-RSH-CAM agree that this defect can turn positive (a donor level) or negative (an acceptor level), and that it is stable at a charge of +2, +1, 0, −1 and −2. A level counts here however deep it is, and needn't dope the crystal. Of the levels that can be compared, (+2/+1) differs most: r²SCAN, HSE06 and DD-RSH-CAM put it 31%, 22% and 24% of the way up their gaps, and differ by 9% of the gap. These results aren't independent: the hybrids start from r²SCAN's structures and spins, or from each other's, and try no other charge, and r²SCAN takes HSE06's band edges.", "formation_energy_from_the_elements_in_mid_gap": {"about": "The guest comes from its element at 0 K, and any atom that it replaces returns to its own, so no compound limits their chemical potentials. The Fermi level is in the middle of HSE06's gap, and each method has its own lowest charge there. The elements have r²SCAN's structures and magnetic orders in each method, but for weak moments and moves worth under 0.05 eV, and any change that r²SCAN found in a larger supercell is added in each. Unless it's noted otherwise, the r²SCAN and rev-vdW-DF2 values are VASP's, shifted by our DFT code's difference from it on single points in r²SCAN. The HSE06 value comes from the same code and supercells as its levels, with no dispersion forces. The rev-vdW-DF2 value comes from single points in VASP on r²SCAN's structures and spins, at each charge within 0.5 eV of the lowest in r²SCAN. HSE06's and rev-vdW-DF2's formation energies haven't been checked against measurements. HSE06's value rests on elemental Pd, and a hybrid is poorly suited to a metal with partly filled d bands.", "r²SCAN": {"program": "VASP, shifted towards our DFT code", "charge": 0, "energy_eV": 7.65}, "HSE06": {"program": "our DFT code", "charge": 0, "energy_eV": 7.01, "by_charge_with_fermi_level_at_valence_band_top_eV": {"+2": 4.88, "+1": 5.78, "0": 7.01, "−1": 9.73, "−2": 13.24}}, "rev-vdW-DF2": {"program": "VASP, shifted towards our DFT code", "charge": 0, "energy_eV": 7.69}, "agreement": {"on_the_sign": "they agree", "spread_eV": 0.68, "spread_as_percent_of_the_mean_size": 9}}, "explaining_quantities": {"about": "These are for the first supercell, and the charges that came out stable, except those whose energy is only an estimate. Each functional relaxes from the last one's structure, and stops once it's predicted to gain under 8 meV more (16 in r²SCAN, after its first step), so distances may be a few hundredths of an Å off its own minimum, or still the last one's. One k-point can split bonds that should be equal, by as much as 6% for a soft centre in a narrow gap, and so a splitting of that size doesn't show a real distortion. A guest's move off its site may be false too. Orbitals are Kohn–Sham ones at the supercell's one k-point, which misses the band edges, and count from that functional's own valence-band top with no correction for the cell's charge, so they aren't transition levels. The nearest atoms needn't all be bonded.", "host_band_edges_on_r²SCAN's_structure_with_the_mean_potentials_aligned": {"r²SCAN": {"valence_band_top_eV": 0.0, "conduction_band_bottom_eV": 2.83}, "HSE06": {"valence_band_top_eV": -0.73, "conduction_band_bottom_eV": 3.23}}, "host_static_permittivity_in_r²SCAN_principal_values": [23.8, 46.5, 46.5], "r²SCAN": {"moments_and_shares": "within VASP's atomic spheres", "nearest_atoms_of_the_replaced_atom_Å": {"O": [2.79, 2.79, 2.8, 2.84, 2.84, 2.84, 2.84, 2.84, 2.85, 2.91, 2.91, 2.91]}, "by_charge": {"+2": {"nearest_atoms_Å": {"O": [1.89, 2.08, 2.1, 2.1, 2.1, 3.16, 3.18, 3.51], "Ti": [2.9, 2.92], "Ba": [3.43, 3.45]}, "guest_off_its_site_Å": 1.01, "largest_move_of_a_host_atom_Å": 0.45, "the_cell's_moment_μB": 0, "highest_filled_orbital": {"eV": -0.17, "percent_on_the_guest": 1}, "lowest_empty_orbital": {"eV": 1.12, "percent_on_the_guest": 52}}, "+1": {"nearest_atoms_Å": {"O": [1.95, 1.96, 2.06, 2.06, 3.2, 3.21, 3.21], "Ba": [2.93], "Ti": [3.06, 3.06, 3.09, 3.09]}, "guest_off_its_site_Å": 1.27, "largest_move_of_a_host_atom_Å": 0.23, "the_cell's_moment_μB": 1, "moment_on_the_guest_μB": 0.54, "highest_filled_orbital": {"eV": 0.08, "percent_on_the_guest": 46}, "lowest_empty_orbital": {"eV": 0.77, "percent_on_the_guest": 59}}, "0": {"nearest_atoms_Å": {"O": [2.04, 2.05, 2.05, 2.05, 3.28, 3.28, 3.29], "Ba": [2.86], "Ti": [2.94, 2.96, 2.99, 3.05]}, "guest_off_its_site_Å": 1.42, "largest_move_of_a_host_atom_Å": 0.26, "the_cell's_moment_μB": 0, "highest_filled_orbital": {"eV": 0.57, "percent_on_the_guest": 64}, "lowest_empty_orbital": {"eV": 2.76, "percent_on_the_guest": 1}}, "-1": {"nearest_atoms_Å": {"O": [2.17, 2.41, 2.56, 2.61, 2.67, 2.95, 3.01, 3.23, 3.23, 3.31], "Ti": [3.06, 3.06]}, "guest_off_its_site_Å": 0.65, "largest_move_of_a_host_atom_Å": 0.09, "the_cell's_moment_μB": 1, "moment_on_the_guest_μB": 0.8, "highest_filled_orbital": {"eV": 1.75, "percent_on_the_guest": 82}, "lowest_empty_orbital": {"eV": 2.5, "percent_on_the_guest": 70}}, "-2": {"nearest_atoms_Å": {"O": [2.6, 2.62, 2.65, 2.68, 2.83, 2.87, 2.92, 2.99, 3.13, 3.15], "Ti": [3.01, 3.12]}, "guest_off_its_site_Å": 0.45, "largest_move_of_a_host_atom_Å": 0.09, "the_cell's_moment_μB": 0, "highest_filled_orbital": {"eV": 2.05, "percent_on_the_guest": 86}, "lowest_empty_orbital": {"eV": 2.85, "percent_on_the_guest": 5}}}}, "HSE06": {"moments_and_shares": "Hirshfeld's and Voronoi's, in our DFT code", "nearest_atoms_of_the_replaced_atom_Å": {"O": [2.77, 2.77, 2.77, 2.84, 2.84, 2.84, 2.84, 2.84, 2.85, 2.93, 2.93, 2.94]}, "by_charge": {"+2": {"nearest_atoms_Å": {"O": [1.87, 2.03, 2.05, 2.07, 2.08, 3.2, 3.23], "Ti": [2.9, 2.92, 3.52], "Ba": [3.42, 3.44]}, "guest_off_its_site_Å": 1.02, "largest_move_of_a_host_atom_Å": 0.51, "the_cell's_moment_μB": 0, "highest_filled_orbital": {"eV": -0.22, "percent_on_the_guest": 0}, "lowest_empty_orbital": {"eV": 2.46, "percent_on_the_guest": 49}}, "+1": {"nearest_atoms_Å": {"O": [1.92, 1.93, 2.03, 2.03, 3.26, 3.27, 3.27], "Ba": [2.93], "Ti": [3.03, 3.04, 3.08, 3.12]}, "guest_off_its_site_Å": 1.34, "largest_move_of_a_host_atom_Å": 0.27, "the_cell's_moment_μB": 1, "moment_on_the_guest_μB": 0.56, "highest_filled_orbital": {"eV": -0.01, "percent_on_the_guest": 25}, "lowest_empty_orbital": {"eV": 2.12, "percent_on_the_guest": 53}}, "0": {"nearest_atoms_Å": {"O": [2.02, 2.03, 2.03, 2.04, 3.33, 3.33, 3.34], "Ba": [2.83], "Ti": [2.89, 2.95, 2.97, 3.09]}, "guest_off_its_site_Å": 1.49, "largest_move_of_a_host_atom_Å": 0.3, "the_cell's_moment_μB": 0, "highest_filled_orbital": {"eV": 0.4, "percent_on_the_guest": 46}, "lowest_empty_orbital": {"eV": 4.21, "percent_on_the_guest": 1}}, "-1": {"nearest_atoms_Å": {"O": [2.18, 2.48, 2.62, 2.72, 2.72, 2.91, 3.0, 3.14, 3.17, 3.29], "Ti": [3.13, 3.14]}, "guest_off_its_site_Å": 0.55, "largest_move_of_a_host_atom_Å": 0.09, "the_cell's_moment_μB": 1, "moment_on_the_guest_μB": 0.84, "highest_filled_orbital": {"eV": 1.31, "percent_on_the_guest": 75}, "lowest_empty_orbital": {"eV": 4.07, "percent_on_the_guest": 56}}, "-2": {"nearest_atoms_Å": {"O": [2.63, 2.65, 2.74, 2.75, 2.8, 2.9, 2.93, 3.06, 3.08, 3.1], "Ti": [2.89, 3.14]}, "guest_off_its_site_Å": 0.44, "largest_move_of_a_host_atom_Å": 0.12, "the_cell's_moment_μB": 0, "highest_filled_orbital": {"eV": 2.3, "percent_on_the_guest": 85}, "lowest_empty_orbital": {"eV": 4.27, "percent_on_the_guest": 2}}}}, "DD-RSH-CAM": {"moments_and_shares": "Hirshfeld's and Voronoi's, in our DFT code", "nearest_atoms_of_the_replaced_atom_Å": {"O": [2.77, 2.77, 2.77, 2.84, 2.84, 2.84, 2.84, 2.84, 2.85, 2.94, 2.94, 2.94]}, "by_charge": {"+2": {"nearest_atoms_Å": {"O": [1.85, 2.01, 2.01, 2.06, 2.07, 3.23, 3.23], "Ti": [2.88, 2.88, 3.49], "Ba": [3.38, 3.45]}, "guest_off_its_site_Å": 1.07, "largest_move_of_a_host_atom_Å": 0.55, "the_cell's_moment_μB": 0, "highest_filled_orbital": {"eV": -0.24, "percent_on_the_guest": 0}, "lowest_empty_orbital": {"eV": 3.46, "percent_on_the_guest": 49}}, "+1": {"nearest_atoms_Å": {"O": [1.91, 1.92, 2.02, 2.02, 3.26, 3.27, 3.28], "Ba": [2.93], "Ti": [3.03, 3.04, 3.07, 3.12]}, "guest_off_its_site_Å": 1.35, "largest_move_of_a_host_atom_Å": 0.27, "the_cell's_moment_μB": 1, "moment_on_the_guest_μB": 0.59, "highest_filled_orbital": {"eV": -0.1, "percent_on_the_guest": 13}, "lowest_empty_orbital": {"eV": 3.2, "percent_on_the_guest": 55}}, "0": {"nearest_atoms_Å": {"O": [2.02, 2.02, 2.03, 2.03, 3.33, 3.34, 3.34], "Ba": [2.83], "Ti": [2.89, 2.95, 2.97, 3.09]}, "guest_off_its_site_Å": 1.5, "largest_move_of_a_host_atom_Å": 0.3, "the_cell's_moment_μB": 0, "highest_filled_orbital": {"eV": 0.24, "percent_on_the_guest": 39}, "lowest_empty_orbital": {"eV": 5.24, "percent_on_the_guest": 0}}, "-1": {"nearest_atoms_Å": {"O": [2.21, 2.51, 2.62, 2.74, 2.76, 2.91, 3.0, 3.11, 3.15, 3.28], "Ti": [3.14, 3.16]}, "guest_off_its_site_Å": 0.53, "largest_move_of_a_host_atom_Å": 0.09, "the_cell's_moment_μB": 1, "moment_on_the_guest_μB": 0.87, "highest_filled_orbital": {"eV": 1.12, "percent_on_the_guest": 73}, "lowest_empty_orbital": {"eV": 5.26, "percent_on_the_guest": 13}}, "-2": {"nearest_atoms_Å": {"O": [2.67, 2.68, 2.77, 2.78, 2.81, 2.91, 2.93, 3.05, 3.05, 3.06], "Ti": [2.93, 3.17]}, "guest_off_its_site_Å": 0.38, "largest_move_of_a_host_atom_Å": 0.13, "the_cell's_moment_μB": 0, "highest_filled_orbital": {"eV": 2.42, "percent_on_the_guest": 86}, "lowest_empty_orbital": {"eV": 5.3, "percent_on_the_guest": 1}}}}}, "structure": {"host": {"relaxed_in": "r²SCAN", "relaxed_by": "our DFT code", "cell": {"a": 5.68, "c": 6.994}, "sites": [["Ba", "3a", 0, 0, 0], ["Ti", "3a", 0, 0, 0.4865], ["O", "9b", 0.1634, 0.8366, 0.3496]], "starting_structure": "a measured one from the Crystallography Open Database"}, "defect_in_r²SCAN": {"supercell_vectors_Å": [[-5.68, 6.558, -4.663], [2.84, 8.198, 4.663], [5.68, 6.558, -4.663]], "the_16_nearest_atoms_from_the_guest_by_charge_Å": {"+2": [["O", -0.94, 0.55, -1.55], ["O", -1.92, -0.35, 0.7], ["O", 0.37, -1.69, -1.18], ["O", -0.64, 1.86, 0.74], ["O", 1.67, 0.53, -1.16], ["Ti", -2.51, 1.4, -0.39], ["Ti", 0.51, -0.32, -2.86], ["O", -0.91, -2.88, 0.93], ["O", 2.04, 2.23, 0.96], ["Ba", 0.5, 3.02, -1.55], ["Ba", -2.37, -1.99, -1.52], ["O", 3.38, -0.3, 0.9], ["O", 1.94, -2.79, 0.89], ["O", -0.88, -1.13, 3.26], ["O", 0.54, 1.33, 3.26], ["Ti", 0.66, 2.94, 1.92]], "+1": [["O", 1.72, 0.53, 0.76], ["O", -0.91, -1.0, -1.42], ["O", 0.39, 1.39, -1.46], ["O", 0.39, -1.83, 0.85], ["Ba", 2.05, -1.2, -1.73], ["Ti", 2.0, 2.26, -0.49], ["Ti", 1.99, -1.23, 1.97], ["Ti", -0.93, -2.91, -0.44], ["Ti", -0.92, 0.56, -2.9], ["O", 0.5, 3.07, 0.78], ["O", -2.41, 1.38, -1.61], ["O", -2.41, -1.97, 0.79], ["O", 0.49, -0.29, 3.17], ["O", 3.26, -1.89, 0.78], ["O", 3.27, 1.36, -1.52], ["O", 0.46, -3.53, -1.51]], "0": [["O", 1.71, 0.63, 0.93], ["O", 0.3, 1.46, -1.4], ["O", 0.3, -1.8, 0.92], ["O", -1.12, -0.99, -1.41], ["Ba", 1.99, -1.15, -1.71], ["Ti", 1.85, -1.11, 1.99], ["Ti", 1.85, 2.28, -0.41], ["Ti", -1.06, -2.76, -0.42], ["Ti", -1.04, 0.59, -2.81], ["O", 0.38, 3.14, 0.87], ["O", 0.37, -0.22, 3.25], ["O", -2.54, -1.91, 0.87], ["O", -2.54, 1.46, -1.55], ["O", 3.14, -1.82, 0.86], ["O", 0.34, -3.44, -1.45], ["O", 3.16, 1.42, -1.45]], "-1": [["O", -1.13, 0.69, -1.72], ["O", 0.32, -1.74, -1.63], ["O", -1.04, 2.25, 0.62], ["O", 1.79, 0.72, -1.76], ["O", -2.59, -0.19, 0.64], ["O", -1.15, -2.64, 0.62], ["O", 1.76, 2.36, 0.62], ["Ti", 0.32, -0.16, -3.04], ["Ti", -2.58, 1.51, -0.67], ["O", 1.76, -2.63, 0.64], ["O", 3.17, -0.16, 0.62], ["O", -1.1, -0.96, 2.97], ["O", 0.34, 1.5, 2.99], ["Ti", -2.49, -1.77, 1.61], ["Ti", 0.3, -3.39, -0.66], ["Ti", 0.34, 3.06, 1.61]], "-2": [["O", -0.22, 1.52, 2.1], ["O", 1.22, -0.99, 2.1], ["O", 1.2, 2.35, -0.28], ["O", 2.66, -0.17, -0.28], ["O", -1.66, -0.99, 2.07], ["O", -1.66, 2.33, -0.28], ["O", 1.21, -2.64, -0.28], ["O", 1.21, 0.67, -2.65], ["Ti", -0.24, -0.17, 2.99], ["Ti", -0.23, 3.03, 0.72], ["O", -3.12, -0.19, -0.27], ["O", -1.69, -2.65, -0.29], ["Ti", 2.53, -1.77, 0.72], ["O", -1.7, 0.68, -2.65], ["O", -0.23, -1.83, -2.66], ["Ti", 2.54, 1.44, -1.59]]}}}, "notes": {"on all the methods": ["Charges from +2 to −2 were calculated, in a supercell of 60 atoms whose images lie 9.8 Å apart. There, at one mean-value k-point, away from Γ, VASP relaxed 105 defect structures with PBEsol, and then, with r²SCAN, the best at each charge that the defect held. A relaxation stops, often at its first step in the second functional, once it is predicted to gain under 4 meV more in the first or 8 meV in the second (16 after its first step), and that gain is counted. One that runs out of steps may have up to 50 meV left. The size correction (after Kumagai and Oba) uses a static permittivity of 24 to 47 by axis. Of the structures in PBEsol, 60 began from random distortions, at charges of +2, +1, 0, −1 and −2. Where PBEsol left other forms near the best there, the lowest few were relaxed in r²SCAN too. Last, ten in PBEsol began from the best structure of a nearby charge. That stage found no clearly lower state that is counted. Since the first supercell's size can decide between close structures, one more of them, at a charge of −2, was relaxed in r²SCAN in a larger one too. No clearly lower state came of that.", "An electron that might trap itself beside it wasn't sought.", "Only the nearest neighbours are listed, so longer bonds may be left out.", "Every value leaves out spin–orbit coupling, which in r²SCAN hardly changes the host's gap.", "The host was relaxed with its symmetry kept. On a coarser k-mesh that both codes took, VASP's gap with the supercell's PAW files differs from our DFT code's in HSE06 by −0.079 eV (−2.0%), and in DD-RSH-CAM by −0.089 eV (−1.8%). The conduction-band bottom is set by our DFT code's gap, so depths below it from VASP's cells would change by as much against VASP's own.", "DD-RSH-CAM's share of exact exchange comes from the electronic permittivity in r²SCAN, and wasn't made self-consistent. Fitted to the screening in the random-phase approximation on r²SCAN's bands, its inverse range is 1.46 Å⁻¹.", "The search can still miss a lower structure. In 91 settled defects of a random sample, twelve further random starting structures at each charge that they held lowered the least energy at some Fermi level by over 0.1 eV in 11, in r²SCAN's first supercell. The median of those falls was 0.4 eV (17% of the gap), and the largest 1.9 eV. Counting unstable charges too, 27 of 424 states fell by over 0.1 eV. This record's values include no such further random structures.", "To scale any error here, 0.1 eV is 2.5% of this crystal's gap in HSE06. The tests and other runs of ours that the methods' notes cite mostly used earlier builds of the programs."], "on r²SCAN": ["Aligned by the mean electrostatic potential, HSE06's valence-band top lies 0.73 eV below r²SCAN's, and its conduction-band bottom 0.41 eV above r²SCAN's, whose gap is 2.83 eV with the supercell's settings. Unless it is said below, a deep level stays put while those edges move, so its depth changes by that edge's shift.", "With r²SCAN, VASP also relaxed the states that are stable or nearly so in a larger supercell, of 130 atoms whose images lie 12.7 Å apart, and corrected them likewise. That changed their energies by +0.04 eV at +2, −0.01 eV at +1, +0.02 eV at 0, −0.04 eV at −1 and 0.00 eV at −2. The results include those changes, while the structures and the relaxation that follows a capture are the first cell's. Any other charge takes the change of the nearest one that was repeated. Counting from the valence-band top, the first cell alone gave (+2/+1) at 1.27 eV; (+1/0) at 1.35 eV; (0/−1) at 2.77 eV; (−1/−2) at 3.14 eV.", "At a charge of 0, it has 4 O at 2.05 Å, where Ba had 12 O at 2.78 to 2.93 Å (of which 8 O are now 3.28 to 4.05 Å away), and lies 1.4 Å off the site. At a charge of −1, with one unpaired electron and 79% of the atoms' spin on one Pd, it has 7 O at 2.17 to 3.01 Å, where Ba had 12 O at 2.78 to 2.93 Å (of which 5 O are now 3.23 to 3.57 Å away), and lies 0.6 Å off the site. At a charge of +1, with one unpaired electron and 54% of the atoms' spin on one Pd, it has 4 O at 1.95 to 2.06 Å, where Ba had 12 O at 2.78 to 2.93 Å (of which 8 O are now 3.20 to 3.92 Å away), and lies 1.3 Å off the site. At a charge of +2, it has 5 O at 1.89 to 2.10 Å, where Ba had 12 O at 2.78 to 2.93 Å (of which 7 O are now 3.16 to 3.94 Å away), and lies 1.0 Å off the site. At a charge of −2, it has 10 O at 2.60 to 3.15 Å and 3 Ti at 3.01 to 3.17 Å, where Ba had 12 O at 2.78 to 2.93 Å (of which 2 O are now 3.23 Å away), and lies 0.5 Å off the site.", "At a charge of +1 the defect can capture an electron from the conduction-band bottom, which frees 2.58 eV. The atoms then move, by 2.4 amu^½ Å in mass-weighted distance, and give 0.89 eV to phonons, so the emission peaks at 1.69 eV. Of that relaxation, 0.34 eV is the correction for the cell's size, mostly for the ions' polarisation beyond it. The motion and its forces are only those within the cell. By the forces that set off that motion, the phonons' mean energy is 62 meV, and so the Huang–Rhys factor is 14. That makes the band 0.55 eV wide at half its height in the cold, and 0.60 eV at 300 K. The two states' parabolas cross 0.81 eV up, which is the classical barrier to capture without light. Any error in HSE06's gap passes into these energies. Stiff modes rule the phonons' mean energy, so the Huang–Rhys factor is a lower bound. This isn't the light of a transition within Pd's own d or f shells, which wasn't calculated. The electron is taken from its band's edge, though by this method it first traps itself in this crystal, by 0.26 eV, which would lower the zero-phonon line by as much. In our tests of an earlier version of this method in GaN, emission peaks were 0.15 to 0.9 eV too low, or 4 to 26% of its gap.", "Where Pd has a partly filled d or f shell, its levels are less sure, since r²SCAN misplaces such a shell.", "O₂ is taken as no richer than at 1000 K and 1 bar, and all else is at 0 K. With the Fermi level less than 0.33 eV above the valence-band top, or less than 0.05 eV below the conduction-band bottom, its energy is below zero, so it would form until it had pushed the Fermi level back.", "The charge +1 is stable by only 0.08 eV, which is within this method's error, so it may not be stable at all. In such a compound of Ti, HSE06's gap may be too wide as well as too narrow, and the levels' depths err with it. The edges' error also passes into the formation energies of charged states, and of those with a shallow or localised carrier.", "The chemical potentials rest on energies at 0 K in r²SCAN, by our DFT code, of the elements, the host and any competing phases, each relaxed within its symmetry and searched for lower magnetic states in small cells. Those phases were picked from lists of known and predicted crystals by earlier calculations and learned potentials' estimates, so one may have been missed. Unmeasured cells that seem to be only the host with a little of the guest weren't counted.", "The formation energy depends only on the difference between the two chemical potentials, and other pairs may give the same."], "on HSE06": ["Our DFT code then relaxed the perfect cell and five of the defect's structures in HSE06, on the same lattice. The perfect cell's atoms moved by up to 0.04 Å, which gained 0.23 eV, and the defect's structures were given the same moves beforehand. The valence-band top and the gap of 4.16 eV are HSE06's by our DFT code for the crystal's own cell, whose atoms were relaxed likewise, but on a k-mesh and with its symmetry kept. That widened the gap by 0.20 eV.", "At each structure's end our DFT code searched for a lower electronic state, with the net spin free. The atoms were held in that search, so it can miss a state that is lower only once they have moved. For the states that count it found none more than 0.03 eV lower.", "With r²SCAN, VASP also relaxed the states that are stable or nearly so in a larger supercell, of 130 atoms whose images lie 12.7 Å apart, and corrected them likewise. That changed their energies by +0.04 eV at +2, −0.01 eV at +1, +0.02 eV at 0, −0.04 eV at −1 and 0.00 eV at −2. HSE06 wasn't run in that cell, and its energies at those charges are given the same changes. Any other charge takes the change of the nearest one that was repeated.", "As the Fermi level rises through the gap, the defect's charge goes from +2 to +1, then 0, then −1, then −2. (+2/+1) lies 0.91 eV above the valence-band top and 3.25 eV below the conduction-band bottom. (+1/0) lies 1.23 eV above the valence-band top and 2.93 eV below the conduction-band bottom. (0/−1) lies 2.72 eV above the valence-band top and 1.44 eV below the conduction-band bottom. (−1/−2) lies 3.50 eV above the valence-band top and 0.65 eV below the conduction-band bottom.", "Counting from the valence-band top, the study from r²SCAN's energies, in HSE06's gap of 3.96 eV on r²SCAN's structure, has (+2/+1) at 1.21 eV; (+1/0) at 1.38 eV; (0/−1) at 2.70 eV; (−1/−2) at 3.18 eV.", "At a charge of 0, it has 4 O at 2.03 Å, where Ba had 12 O at 2.75 to 2.95 Å (of which 8 O are now 3.33 to 4.13 Å away), and lies 1.5 Å off the site. At a charge of +1, with one unpaired electron and 54% of the atoms' spin on one Pd, it has 4 O at 1.92 to 2.03 Å, where Ba had 12 O at 2.75 to 2.95 Å (of which 8 O are now 3.26 to 4.00 Å away), and lies 1.3 Å off the site. At a charge of −1, with one unpaired electron and 83% of the atoms' spin on one Pd, it has 7 O at 2.18 to 3.00 Å, where Ba had 12 O at 2.75 to 2.95 Å (of which 5 O are now 3.14 to 3.50 Å away), and lies 0.5 Å off the site. At a charge of +2, it has 5 O at 1.87 to 2.08 Å, where Ba had 12 O at 2.75 to 2.95 Å (of which 7 O are now 3.20 to 3.99 Å away), and lies 1.0 Å off the site. At a charge of −2, it has 10 O at 2.63 to 3.10 Å and 3 Ti at 2.89 to 3.17 Å, where Ba had 12 O at 2.75 to 2.95 Å (of which 2 O are now 3.23 Å away), and lies 0.4 Å off the site.", "The defect's own relaxation in HSE06 gained 0.20 eV at +2, 0.10 eV at +1, 0.06 eV at 0, 0.07 eV at −1 and 0.06 eV at −2.", "At a charge of −1 the defect can capture a hole from the valence-band top, which frees 2.72 eV. Its luminescence isn't settled, since in one parabola the forces would account for under half of the relaxation within the cell (as where a bond forms or breaks, or more rarely where one k-point sets the two states' unlike orientations apart in energy). The atoms then move, by 12.2 amu^½ Å in mass-weighted distance. Any error in HSE06's gap passes into these energies.", "Where Pd has a partly filled d or f shell, its levels are less sure, since its starting structures and spins come from semilocal functionals, and a hybrid too can misplace such a shell.", "In such a compound of Ti, HSE06's gap may be too wide as well as too narrow, and the levels' depths err with it."], "on DD-RSH-CAM": ["Our DFT code then relaxed the perfect cell and five of the defect's structures in DD-RSH-CAM, on the same lattice. The perfect cell's atoms moved by up to 0.04 Å, which gained 0.33 eV, and the defect's structures were given the same moves beforehand. The valence-band top and the gap of 5.19 eV are DD-RSH-CAM's by our DFT code for the crystal's own cell, whose atoms were relaxed likewise, but on a k-mesh and with its symmetry kept. That widened the gap by 0.26 eV. DD-RSH-CAM's share of exact exchange falls from 100% at short range to 19% at long range, which is the inverse of the crystal's electronic permittivity, and is half way between at 0.3 Å. Where a band edge is made of d levels whose shell isn't full, DD-RSH-CAM's gap can be far too wide: by 1 to 3 eV in the monoxides from MnO to NiO (Liu et al., 2020, J. Phys.: Condens. Matter 32, 015502). In our tests it is 0.7 eV too wide in TiO₂, whose shell is empty, and in LiCoO₂, whose cobalt has no moment, it is 6.5 eV where HSE06 gives 4.2.", "At each structure's end our DFT code searched for a lower electronic state, with the net spin free. The atoms were held in that search, so it can miss a state that is lower only once they have moved. For the states that count it found none more than 0.03 eV lower.", "With r²SCAN, VASP also relaxed the states that are stable or nearly so in a larger supercell, of 130 atoms whose images lie 12.7 Å apart, and corrected them likewise. That changed their energies by +0.04 eV at +2, −0.01 eV at +1, +0.02 eV at 0, −0.04 eV at −1 and 0.00 eV at −2. DD-RSH-CAM wasn't run in that cell, and its energies at those charges are given the same changes. Any other charge takes the change of the nearest one that was repeated.", "As the Fermi level rises through the gap, the defect's charge goes from +2 to +1, then 0, then −1, then −2. (+2/+1) lies 1.27 eV above the valence-band top and 3.92 eV below the conduction-band bottom. (+1/0) lies 1.68 eV above the valence-band top and 3.51 eV below the conduction-band bottom. (0/−1) lies 3.04 eV above the valence-band top and 2.15 eV below the conduction-band bottom. (−1/−2) lies 4.35 eV above the valence-band top and 0.85 eV below the conduction-band bottom.", "Counting from the valence-band top, the study from r²SCAN's energies, in HSE06's gap of 4.0 eV, has (+2/+1) at 1.21 eV; (+1/0) at 1.38 eV; (0/−1) at 2.70 eV; (−1/−2) at 3.18 eV. That puts (+2/+1) 2.74 eV, (+1/0) 2.58 eV, (0/−1) 1.26 eV and (−1/−2) 0.78 eV below HSE06's conduction-band bottom.", "At a charge of 0, it has 4 O at 2.02 Å, where Ba had 12 O at 2.75 to 2.96 Å (of which 8 O are now 3.33 to 4.14 Å away), and lies 1.5 Å off the site. At a charge of +1, with one unpaired electron and 55% of the atoms' spin on one Pd, it has 4 O at 1.91 to 2.02 Å, where Ba had 12 O at 2.75 to 2.96 Å (of which 8 O are now 3.26 to 4.01 Å away), and lies 1.4 Å off the site. At a charge of −1, with one unpaired electron and 87% of the atoms' spin on one Pd, it has 7 O at 2.21 to 3.00 Å, where Ba had 12 O at 2.75 to 2.96 Å (of which 5 O are now 3.11 to 3.47 Å away), and lies 0.5 Å off the site. At a charge of +2, it has 5 O at 1.85 to 2.07 Å, where Ba had 12 O at 2.75 to 2.96 Å (of which 7 O are now 3.23 to 4.03 Å away), and lies 1.1 Å off the site. At a charge of −2, it has 12 O at 2.67 to 3.19 Å and 3 Ti at 2.93 to 3.19 Å, where Ba had 12 O at 2.75 to 2.96 Å, and lies 0.4 Å off the site.", "The defect's own relaxation in DD-RSH-CAM gained 0.36 eV at +2, 0.15 eV at +1, 0.09 eV at 0, 0.09 eV at −1 and 0.09 eV at −2.", "At a charge of −1 the defect can capture a hole from the valence-band top, which frees 3.04 eV. Its luminescence isn't settled, since in one parabola the forces would account for under half of the relaxation within the cell (as where a bond forms or breaks, or more rarely where one k-point sets the two states' unlike orientations apart in energy). The atoms then move, by 12.5 amu^½ Å in mass-weighted distance. Any error in DD-RSH-CAM's gap passes into these energies.", "Where Pd has a partly filled d or f shell, its levels are less sure, since its starting structures and spins come from semilocal functionals, and a hybrid too can misplace such a shell."]}, "run_times": ["HSE06 single point, with a search for lower states, in our DFT code, 2 runs (60 atoms): 247 to 268 s each on 8 vCPUs (AMD EPYC, Intel Xeon).", "HSE06 relaxation, with a search for lower states, in our DFT code, 7 runs (60 atoms): 240 to 1,613 s each on 8 vCPUs (AMD EPYC, Intel Xeon).", "HSE06 band edges of the host in our DFT code (5 atoms): 7 s on 16 vCPUs (AMD EPYC).", "HSE06 relaxation of the host's own cell in our DFT code (5 atoms): 13 s on 8 vCPUs (AMD EPYC).", "HSE06 band edges of the host in our DFT code (5 atoms): 16 s on 8 vCPUs (Intel Xeon).", "DD-RSH-CAM single point, with a search for lower states, in our DFT code, 2 runs (60 atoms): 341 to 573 s each on 8 vCPUs (AMD EPYC, Intel Xeon).", "DD-RSH-CAM relaxation, with a search for lower states, in our DFT code, 7 runs (60 atoms): 403 to 3,469 s each on 8 vCPUs (AMD EPYC, Intel Xeon).", "DD-RSH-CAM band edges of the host in our DFT code (5 atoms): 13 s on 16 vCPUs (AMD EPYC).", "DD-RSH-CAM relaxation of the host's own cell in our DFT code (5 atoms): 23 s on 8 vCPUs (AMD EPYC).", "DD-RSH-CAM band edges of the host in our DFT code (5 atoms): 83 s on 8 vCPUs (Intel Xeon).", "HSE06 single point of a reference in our DFT code, 2 runs (1 atoms): 19 to 21 s each on 8 vCPUs (AMD EPYC).", "r²SCAN single point, with a search for lower states, in our DFT code, 6 runs (60 atoms): 25 to 271 s each on 8 vCPUs (AMD EPYC, Intel Xeon).", "r²SCAN single point of a reference in our DFT code, 2 runs (1 atoms): 2 to 3 s each on 8 vCPUs (AMD EPYC).", "G₀W₀ of the host in our DFT code (5 atoms): 6 s on 16 vCPUs (AMD EPYC).", "G₀W₀ of a doped supercell in our DFT code, 3 runs (60 atoms): 40 to 45 s each on 16 vCPUs (AMD EPYC)."]}